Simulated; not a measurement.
{"formula": "ZnTiO3", "space_group": "P-1", "property": "electric field gradients and quadrupole couplings", "method": {"name": "r²SCAN", "program": "dft", "known_error": "In our tests on 74 crystals, 83 quadrupole couplings of various elements lay typically 10% from the measured ones, and within 25% four times in five, though small ones can be far off."}, "notes": ["The gradients are for atoms at rest. Vzz is the tensor's principal value of largest size. A coupling is the size of eQVzz/h, for the isotope's tabulated quadrupole moment Q (Stone, IAEA, INDC(NDS)-0833, 2021). A site's number counts its element's sites in the structure's order.", "The remaining notes are on the crystal's structure and ground state.", "In a wide-gap oxide of Ti, V, Nb, Ta, Mo or W, the gap in r²SCAN is typically 0 to 15% below the measured edge of absorption, by our tests."], "caution": "Some of these results are doubtful; see the notes after them.", "values": {"sites": {"Zn": {"Vzz_1e21_V_per_m2": -4.63, "asymmetry": 0.86, "Vzz_axis": "towards a neighbouring O", "isotope": "67Zn", "quadrupole_coupling_size_MHz": 13.7, "highest_NQR_line_MHz": 3.7}, "Ti": {"Vzz_1e21_V_per_m2": 3.05, "asymmetry": 0.74, "isotope": "49Ti", "quadrupole_coupling_size_MHz": 18.2, "highest_NQR_line_MHz": 3.68}, "O1": {"Vzz_1e21_V_per_m2": -2.53, "asymmetry": 0.64, "isotope": "17O", "quadrupole_coupling_size_MHz": 1.57, "highest_NQR_line_MHz": 0.44}, "O2": {"Vzz_1e21_V_per_m2": 3.44, "asymmetry": 0.93, "isotope": "17O", "quadrupole_coupling_size_MHz": 2.13, "highest_NQR_line_MHz": 0.57}, "O3": {"Vzz_1e21_V_per_m2": -3.04, "asymmetry": 0.97, "isotope": "17O", "quadrupole_coupling_size_MHz": 1.88, "highest_NQR_line_MHz": 0.501}}}, "structure": {"cell": {"a": 5.492, "b": 5.459, "c": 5.725, "alpha": 67.99, "beta": 65.25, "gamma": 70.11}, "sites": [["Zn", "2i", 0.0532, 0.4194, 0.2556], ["Ti", "2i", 0.2517, 0.9081, 0.0815], ["O", "2i", 0.0456, 0.7708, 0.9583], ["O", "2i", 0.1978, 0.6547, 0.3881], ["O", "2i", 0.3953, 0.1533, 0.1518]], "relaxed_in": "r²SCAN", "starting_structure": "a calculated one from the Alexandria database"}, "ground_state": {"method": "r²SCAN", "program": "dft", "energy_above_hull_meV_per_atom": 135, "magnetic_order": "none"}, "notes_on_the_results": {"notes": ["Where the asymmetry is near 1, Vzz's sign and axis say little.", "The remaining notes are on the crystal's structure and ground state.", "Another structure of this formula, one from the Materials Project in space group R-3, lies 126 meV per atom below the crystal."]}, "run_times": {"this_property": ["r²SCAN single point with electric field gradients (10 atoms, 294 k-points): 8 s on 16 vCPUs (AMD EPYC)."]}}